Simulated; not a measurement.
{"title": "A matched pair for the selective deposition of Ru: RuCp₂, with no inhibitor, on H-terminated SiGe and on SiO₂", "precursor": "RuCp₂ [bis(cyclopentadienyl)ruthenium]", "co-reactant": "H₂ [hydrogen]", "series": ["Selective deposition: RuCp₂ [bis(cyclopentadienyl)ruthenium], with no inhibitor, on two surfaces. The first is each member in turn, and the second is amorphous SiO₂ with 4.1 OH per nm²", "Selective deposition: each precursor, with no inhibitor, on two surfaces. The first is Si₀.₅Ge₀.₅(100)-(2×1), with one H on each dimer atom, and the second is amorphous SiO₂ with 4.1 OH per nm²"], "method": "Plane-wave PAW DFT, on periodic slabs. Learned potentials quenched any glass and proposed the poses and paths, and r²SCAN+rVV10 refined the lowest, so it gives the structures, bond lengths and charges. The other functionals' energies are single points on those structures, with hybrids only where the slab has a gap. A lower pose or path may exist, and only a few sorts of first reaction were searched.", "known_errors": "Such calculations failed our test of whether they predict a measured selectivity. A kinetic rule, which we fixed beforehand, turned their energies into a call of growth on one surface, on the other, or with no selectivity. It was right for 22 of 50 published cases (44%), where always saying “no selectivity” is right for 25. Of the 25 selective cases it got 6 and had 3 backwards, and it called 9 of the other 25 selective. Where all the functionals agreed it was right for 19 of 38. On 24 further cases it got 11, as does that same guess. This tests the slabs, the energies and that rule together, and says nothing of any one energy's accuracy. The simpler comparisons of rates that are given here weren't tested themselves, and neither they nor the methods' agreement should be read as a forecast of whether or where a film grows. Each surface is one small, ideal patch, which is taken to stay as it is. A rate is that of the most reactive site that was found, however scarce, so a face with few such sites can seem as reactive as one with many. Steps, grain boundaries, dirt, later reactions, the precursor's decomposition in the gas and the growth of nuclei are left out, so a ratio of first steps' rates isn't a film's selectivity. This method's transition states missed our check against measurements: r²SCAN+rVV10 put 18 of 19, mostly of small molecules on silicon and metals, lower against the gas than experiments do, and was off by 0.38 eV on average (76% of their mean size, or 3.7 decades in a rate at 250 °C), and rev-vdW-DF2 by 0.30 eV (59%). A second check judged r²SCAN+rVV10's mean errors by pass marks that we fixed beforehand. Its measurements are mostly of small molecules, and its desorptions mostly of weakly bound ones, near 200 K. The 55 free-energy barriers to desorption from metals were 22% off, mostly too high, which passes, but is no better than guessing one value for all (rev-vdW-DF2 was 30% off, mostly too low, and misses). Without Au and Ag r²SCAN+rVV10's error is 32%, which would miss. The 31 on bare oxides and graphite were 18% off, which passes (rev-vdW-DF2 was 29% off, and misses). The 20 prefactors of desorption were 1.5 decades off, mostly too high, which only just passes, but is no better than guessing one value for all. The 16 free-energy barriers to a first reaction on metals were 26% off, mostly too low, which misses (rev-vdW-DF2 was 26% off, mostly too low, and misses). The 14 free-energy barriers to a layer's decomposition on metals were 51% off, mostly too high, which misses, and is no better than guessing one value for all (rev-vdW-DF2 was 50% off, and misses). The worst was four times too high, in a perfect layer that left its fragments no free site, and 3 more layers gave no value. The 10 chances that a precursor reacts at a collision were 4.2 decades off, too high in 8, which misses, and is no better than guessing one value for all (rev-vdW-DF2 was 4.0 decades off, too high in 8, and misses). About half of those references are our estimates from the dose that saturates a face, whereas the calculation is for its best site. The 12 chances that H₂ or CH₄ reacts at a collision with a metal were 1.6 decades off, too high in 12, which passes (rev-vdW-DF2 was 1.0 decades off, too high in 10, and passes). The 43 full layers' densities were 27% off, which misses. On metals the outcome was right for 42 of 43 molecules that react on heating, and 18 of 27 that leave whole, which misses. Another 5 of its slowest cases hadn't ended. No rate was checked for a precursor of Mo, Ru or Hf, on a native oxide, or for any precursor on a layer. Our H-terminated SiGe(100) is taken to keep all its H, but a dimer's loss of H₂ costs only 1.7 eV on average in r²SCAN+rVV10. So a hot face has some bare dimers, whose reactions are left out, and can outweigh those that are given. The SiO₂ slab isn't in its lowest form. The values here count from the slab as it was prepared, unless they say otherwise.", "definitions": "Energies are electronic ones, in eV, with no zero-point term. A binding energy, a top and a reaction energy count from the surface and the molecule apart, and are negative where they lie lower. A reaction's top is its highest saddle, or what stands in for one, and its products may lie higher still. Its barrier is that top above the whole molecule's bound state, as it's given. No barrier was searched between that state and the gas or a path's start, so the desorption barrier is taken as the binding's size. A reaction's values are those of the site where its path was followed, and its product may lie lower at another. A table of the fastest reaction's rates takes each method's own fastest at each temperature. A star marks what is bound to the surface, and ·H a molecule or ligand that has taken up a hydrogen.", "rates": {"about": "Rates are by transition-state theory, from each named method's energies on r²SCAN+rVV10's structures, with a value for each temperature. The spread is the range of the methods' logarithms. rev-vdW-DF2 and optB88-vdW are close kin, so their agreement shows little. Gases are ideal, with their translation, rigid rotation, symmetry number and spin. Calculated vibrations are r²SCAN+rVV10's harmonic ones, of the whole molecule and of the surface's light atoms that it engages. A small imaginary one counts as real, and any under 50 cm⁻¹ is raised to that. Estimated vibrations come from a rule of ours, which turns a gas's rigid motions into soft vibrations and is fitted to calculated ones, so their prefactors are only typical ones. On 919 calculated states, most of them outside that fit, it misses the free energy's thermal part by 12% on average (about 13-fold in a rate at 280 °C), and by far more with bulky ligands, so it's shifted to match a like calculated state where there is one. Every site is taken to cover 0.2 nm², to match the calculated one, to ignore its neighbours and to trap each molecule that strikes it while it's empty. Desorption follows from that by detailed balance. “At once” marks a constant over kT/h, about 10¹³ s⁻¹, where this theory fails and no spread is given. A reaction's rate is how fast an unreacted site is converted for good, if that were its only reaction. A product can fall back until its by-product leaves, or until a further step uses it up, which is assumed to take a second. Only the time that a site spends unreacted is counted, so a rate can exceed that step's. The rate includes the wait for a molecule, so it can't exceed the collisions, and methods that all reach that limit may still differ on the barrier. Tunnelling, other conformers and a weakly bound molecule's free gliding are left out, so the spread isn't the whole error. These are single steps on an ideal face, and not rates of growth.", "celsius": [150, 250, 350], "pressures_Pa": {"precursor": 10, "co-reactant": 100}}, "surfaces": {"H-terminated SiGe": {"is": "Si₀.₅Ge₀.₅(100)-(2×1), with one H on each dimer atom", "note": "The alloy is one random arrangement, with each layer half Ge and every dimer Si–Ge, whereas Ge gathers at a real face.", "slab's_band_edges_from_the_vacuum_eV": {"r²SCAN+rVV10": {"highest_filled": -5.06, "lowest_empty": -3.38}, "HSE06-D3(BJ)": {"highest_filled": -5.27, "lowest_empty": -3.2}}}, "SiO₂": {"is": "amorphous SiO₂ with 4.1 OH per nm²", "note": "This is one patch of 1.5 nm² of one glass, whose sites differ from each other and from other patches'. It has strained small rings, and hollows about 5 Å deep.", "slab's_band_edges_from_the_vacuum_eV": {"r²SCAN+rVV10": {"highest_filled": -8.15, "lowest_empty": -1.93}, "HSE06-D3(BJ)": {"highest_filled": -9.09, "lowest_empty": -1.75}}}}, "precursor_on_the_clean_surfaces": {"H-terminated SiGe": {"cell": "1.22 nm², 80 atoms before the gas, 2×2 k-points and 510 eV", "whole_molecule": {"shortest_distances_Å": {"its Ru to the face's H": 3.18}, "binding_energy_eV": {"r²SCAN+rVV10": -0.58, "rev-vdW-DF2": -0.52, "optB88-vdW": -0.69, "HSE06-D3(BJ)": -0.7, "ωB97M-V": -0.68, "spread": "0.18 eV (31%)"}, "vibrations": "calculated", "desorption": {"log10_prefactor_per_second_at_250_C": 16.2, "log10_rate_constant_per_second": {"r²SCAN+rVV10": [10.6, 11.7, 12.4], "rev-vdW-DF2": [11.2, 12.2, 12.8], "optB88-vdW": [9.2, 10.6, 11.5], "HSE06-D3(BJ)": [9.1, 10.5, 11.4], "ωB97M-V": [9.4, 10.7, 11.6], "spread": [2.1, 1.7, 1.4]}}}, "fastest_reaction_by_r²SCAN+rVV10_at_250_C": {"equation": "Si–H* + RuCp₂ → Si–Ru(C₅H₅)* + CpH, with further changes of bonds", "sort": "exchange of its C₅H₅ with the face's Si–H", "lengths_at_its_top_Å": {"Si–H, parting": 2.55, "H–C, forming": 1.6, "Ru–Si, forming": 2.43}, "barrier_eV": {"r²SCAN+rVV10": 1.75, "rev-vdW-DF2": 1.66, "optB88-vdW": 1.67, "HSE06-D3(BJ)": 1.79, "spread": "0.13 eV (7%)"}, "top_eV": {"r²SCAN+rVV10": 1.17, "rev-vdW-DF2": 1.13, "optB88-vdW": 0.98, "HSE06-D3(BJ)": 1.09, "spread": "0.19 eV (16%)"}, "desorption_barrier_of_the_by_product_eV": "The products lie under 0.1 eV higher apart than where the path ended, which may be a strained state.", "vibrations": "calculated", "log10_prefactor_per_second_at_250_C": 12.8, "notes_on_the_results": {"doubts": ["Bonds other than its own changed too, and the energies include that."]}}, "log10_rate_of_the_fastest_reaction_per_site_per_second": {"r²SCAN+rVV10": [-14.1, -11.3, -9.4], "rev-vdW-DF2": [-13.7, -11.0, -9.1], "optB88-vdW": [-11.8, -9.5, -7.9], "HSE06-D3(BJ)": [-13.1, -10.5, -8.8], "spread": [2.3, 1.8, 1.5]}, "other_reactions": [{"equation": "Ge–H* + RuCp₂ → Ge–Ru(C₅H₅)* + CpH", "r²SCAN+rVV10": {"top_eV": 1.26}}, {"equation": "RuCp₂ → Ru(C₅H₅)* + C₅H₅*", "doubts": ["Some of these results are doubtful; see the notes after them."], "r²SCAN+rVV10": {"top_eV": 2.47, "reaction_energy_eV": 1.52}, "notes_on_the_results": {"doubts": ["At 250 °C its product mostly falls back.", "One of its bonds parts where no saddle was located, so its saddle is that of another stage.", "A path with a saddle 0.71 eV lower was passed over, for its poorer product or its other stages.", "Its reaction energy is that of a lower form of the product, to which no way was calculated."]}}]}}, "co_reactant_on_what_the_precursor_leaves_at_250_C": {"SiO₂": {"the_fragment": "It's the product of O–H* + RuCp₂ → O–Ru(C₅H₅)* + CpH. The fragment is taken as given. An atom that is called the face's may be the fragment's.", "cell": "1.45 nm², 111 atoms before the gas, 1×1 k-points and 540 eV", "whole_molecule": {"shortest_distances_Å": {"its H to the face's Ru": 1.76}, "its_most_stretched_bond": "H–H, by 13%", "bader_charge_of_the_bound_molecule_e": -0.02, "binding_energy_eV": {"r²SCAN+rVV10": -0.39, "rev-vdW-DF2": -0.32, "optB88-vdW": -0.32, "HSE06-D3(BJ)": -0.38, "ωB97M-V": -0.4, "spread": "0.08 eV (21%)"}, "vibrations": "calculated", "desorption": {"log10_prefactor_per_second_at_250_C": 15.2, "log10_rate_constant_per_second": {"r²SCAN+rVV10": [11.8, 12.4, 12.9], "rev-vdW-DF2": [12.6, "at once", "at once"], "optB88-vdW": [12.6, "at once", "at once"], "HSE06-D3(BJ)": [11.9, 12.5, 13.0], "ωB97M-V": [11.7, 12.3, 12.8], "spread": [0.9, null, null]}}}, "fastest_reaction_by_r²SCAN+rVV10_at_250_C": {"equation": "Ru(C₅H₅)* + H₂ → RuH* + CpH", "doubts": ["Some of these results are doubtful; see the notes after them."], "sort": "transfer of its hydrogen to the fragment's C₅H₅", "lengths_at_its_top_Å": {"H–H, parting": 3.1, "H–C, forming": 1.1, "Ru–H, forming": 1.58}, "barrier_eV": {"r²SCAN+rVV10": 1.33, "rev-vdW-DF2": 1.29, "optB88-vdW": 1.24, "HSE06-D3(BJ)": 1.42, "ωB97M-V": 1.52, "spread": "0.28 eV (21%)"}, "top_eV": {"r²SCAN+rVV10": 0.94, "rev-vdW-DF2": 0.97, "optB88-vdW": 0.92, "HSE06-D3(BJ)": 1.04, "ωB97M-V": 1.13, "spread": "0.21 eV (22%)"}, "reaction_energy_with_the_by_product_in_the_gas_eV": {"r²SCAN+rVV10": 4.0, "rev-vdW-DF2": 4.14, "optB88-vdW": 4.1, "HSE06-D3(BJ)": 3.87, "ωB97M-V": 3.74, "spread": "0.40 eV (10%)"}, "the_same_with_the_product_settled_to_a_lower_form_which_the_rates_do_not_use_eV": {"r²SCAN+rVV10": 2.6, "rev-vdW-DF2": 2.95, "optB88-vdW": 2.92, "HSE06-D3(BJ)": 2.49, "ωB97M-V": 2.49, "spread": "0.46 eV (18%)"}, "desorption_barrier_of_the_by_product_eV": {"r²SCAN+rVV10": 4.0, "rev-vdW-DF2": 4.05, "optB88-vdW": 4.04, "HSE06-D3(BJ)": 3.75, "ωB97M-V": 3.51, "spread": "0.54 eV (14%)"}, "vibrations": "calculated", "log10_prefactor_per_second_at_250_C": 12.4, "notes_on_the_results": {"doubts": ["By r²SCAN+rVV10 at 250 °C its product mostly falls back, so its rate rests on the assumed further step, and would be higher if that is quicker.", "Another proposed path, which might be lower, came to nothing in DFT."]}}, "log10_rate_of_the_fastest_reaction_per_site_per_second": {"r²SCAN+rVV10": [-12.3, -11.9, -11.7], "rev-vdW-DF2": [-13.2, -12.7, -12.3], "optB88-vdW": [-12.9, -12.4, -12.1], "HSE06-D3(BJ)": [-13.6, -12.9, -12.5], "ωB97M-V": [-15.0, -14.1, -13.5], "spread": [2.7, 2.2, 1.8]}, "other_reactions": [{"equation": "Ru(C₅H₅)* + H₂ → RuH(C₅H₅)* + H*, with that H on an atom that held the fragment", "r²SCAN+rVV10": {"top_eV": 0.51, "reaction_energy_eV": 0.4}, "notes_on_the_results": {"doubts": ["At 250 °C its product mostly falls back."]}}]}}, "comparison": {"about": "These are calculated steps on ideal slabs, and no forecast of whether or where a film grows, even where the methods agree. A rule that we built on such steps called 22 of 50 published cases of selective deposition rightly (44%), where always saying “no selectivity” gets 25. What follows comes from the same states as the rates above. The precursor's uptake is how often an empty site gains it for at least a second. Where the bound molecule stays that long, every collision is assumed to count, less any that a calculated saddle before that state turns back. Otherwise it's the collisions times the chance of its likeliest reaction that leaves its central atom there. It has a range where a product can fall back or carry that atom off, or where the whole molecule, if it ignored its neighbours, would fill most sites but leaves within a second, as the further step that uses that state up takes a second or no time. Where r²SCAN+rVV10 has a by-product leave within that second, its calculated exit is the further step, and gives no range.", "log10_of_the_precursor's_uptake_on_H-terminated SiGe_over_that_on_SiO₂": {"r²SCAN+rVV10": ["-6.0 to -1.1", -0.9, -1.3], "rev-vdW-DF2": ["-4.9 to -0.6", -0.6, -1.1], "optB88-vdW": ["-7.7 to -3.0", -2.1, -2.4], "HSE06-D3(BJ)": ["-2.8 to 0.8", -0.1, -0.6], "spread": [4.9, 2.0, 1.8]}, "at_250_C": "By r²SCAN+rVV10, on H-terminated SiGe the precursor is taken up by reacting (Si–H* + RuCp₂ → Si–Ru(C₅H₅)* + CpH, with further changes of bonds), at under 10^-10 s⁻¹. On H-terminated SiGe every H is taken to stay, but some may leave as H₂ at this temperature, and the uptake at the freed atoms, which is left out, could be far faster and so overturn any lead of the other face's. On SiO₂ the precursor is taken up by reacting (O–H* + RuCp₂ → O–Ru(C₅H₅)* + CpH), at under 10^-10 s⁻¹. Its calculated uptake is within tenfold on the two by r²SCAN+rVV10, rev-vdW-DF2 and HSE06-D3(BJ), but at least tenfold faster on SiO₂ by optB88-vdW. It's under 10^-4 s⁻¹ on both by all 4 methods."}}